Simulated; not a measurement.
{"material": "PbSnO₃/La₀.₅Bi₀.₅ScO₃ on La₀.₅Bi₀.₅ScO₃(001)", "family": "junctions of perovskite oxides", "design": {"substrate": "La0.5Bi0.5ScO3", "face": "001", "first": "PbSnO3", "second": "La0.5Bi0.5ScO3"}, "junction": "PbSnO₃/La₀.₅Bi₀.₅ScO₃ on La₀.₅Bi₀.₅ScO₃(001)", "structure": "perovskite", "substrate": "La₀.₅Bi₀.₅ScO₃", "face": "(001)", "method": {"program": "dft", "version": "0.2.0 for most permittivities and relaxations of superlattices", "settings": "PAW at 520 eV. Each layer is relaxed in r²SCAN as a strained bulk crystal. Its band edges are those of a dielectric-dependent hybrid, which is PBE0 with its share of exact exchange set once to the inverse of the layer's electronic permittivity in r²SCAN. r²SCAN adds the shifts from a finer k-mesh and from spin–orbit coupling. The potentials at the atoms of an r²SCAN superlattice line up the two layers, whose middles are held while the interfaces relax, and the barriers are the mean of its two interfaces'."}, "check_against_measurements": {"summary": "The barrier for holes was compared with five measured junctions (Schafranek et al., 2011; Treske et al., 2015; Baniecki et al., 2017; Kim et al., 2019; Hoffmann et al., 2026), which are too few for a verdict. Two of the five are photoemission values that their authors think 0.3 and 0.4 eV too small, and two more junctions were left out since laboratories disagree. Its mean error was 0.58 eV in a value, more than the measured values' mean size of 0.34 eV, and 0.43 eV in a change between two junctions, which beats predicting no change (0.73 eV) only through one of the five. Two barriers calculated as 1.1 eV were measured as 0.16 and 0.30 eV, and one calculated as −0.54 eV as 0.15 eV. HSE06, which hadn't been chosen beforehand, did better on the same five, with 0.37 eV in a value and 0.16 eV in a change. The barrier for electrons did worse than predicting no change, with a mean error of 1.2 eV on six junctions, whose values were derived from valence offsets and gaps, or from tunnelling fits that their authors call underestimates (Kim et al., 2017 and 2019; Cho et al., 2021). Alloys and the gaps are unchecked.", "properties": {"barrier for holes": {"bar": "missed, with too few cases, an error in a change of 0.43 eV, against a bar of 0.35 and 0.73 for predicting no change, and an error in a value of 0.58 eV, against a bar of 0.17", "least_change_taken_as_resolved": "0.75 eV"}}, "failed": {"barrier for electrons": "an error in a change of 0.83 eV, against a bar of 0.13 and 0.27 for predicting no change"}}, "warnings": "An alloy is one small ordered cell, the interfaces are undoped, and the atoms don't vibrate. Whether a layer could be grown, or would relax its strain, separate or take another structure, is untested. Each bulk layer keeps a centre of inversion, so a ferroelectric is calculated unpolarised. The superlattice's free planes can polarise. In five junctions with a titanate, barring their moves in the plane changed the r²SCAN line-up by up to 0.05 eV. Relaxed in the DFT code's r²SCAN, eleven alloys' lattice constants lay from 0.1% below to 0.8% above the interpolated ones, so an alloy's strains can be out by that much. Two B cations in equal amounts are in rock-salt order, whose gap may be far from a random alloy's. The layers share an AO plane at one interface and a BO₂ plane at the other, and the barriers are the mean of the two. Those planes leave no charge even where the cations' valences differ, so any electron gas is left out.", "definitions": "The barrier for electrons is the second layer's conduction edge less the first's, and that for holes is the first's valence edge less the second's. Of the four methods, the last is the result, and the only one that the check against measurements speaks of. The substrate only sets the lattice in the plane. Strain is positive under tension, against a lattice that in an alloy is interpolated linearly between calculated ones.", "barriers_from_the_first_layer_into_the_second_eV": {"r²SCAN": {"electrons": 1.397, "holes": -0.088}, "HSE06": {"electrons": 1.527, "holes": -0.173}, "dielectric-dependent hybrid": {"electrons": 1.566, "holes": -0.101}, "that hybrid with spin–orbit coupling": {"electrons": 0.936, "holes": -0.114}}, "calculated_alignment": "staggered (type II)", "layers": [{"material": "PbSnO₃", "is_an_ordered_model_of_an_alloy": false, "strains_along_the_cell_vectors_in_the_plane_percent": [-0.76, -0.76], "principal_strains_in_the_plane_percent": [-0.76, -0.76], "strain_along_the_growth_percent": 0.76, "mean_bonds_A": {"Sn–O": 2.063}, "mean_B_O_B_angles_degrees": {"in the plane": 159.0, "across the plane": 161.1}, "electronic_permittivity_r2scan": 5.58, "share_of_exact_exchange": 0.179, "orbitals_of_the_edges_r2scan": {"valence": {"O 2p": 0.786, "Pb 6s": 0.201}, "conduction": {"O 2s": 0.125, "O 2p": 0.258, "Sn 5s": 0.562, "Pb 6s": 0.046, "Pb 6p": 0.008}}, "gap_eV": {"r²SCAN": 2.21, "HSE06": 2.895, "dielectric-dependent hybrid": 3.039, "that hybrid with spin–orbit coupling": 3.02}, "structure_before_relaxing_A": {"symbols": ["O", "O", "O", "O", "O", "O", "O", "O", "O", "O", "O", "O", "Sn", "Sn", "Sn", "Sn", "Pb", "Pb", "Pb", "Pb"], "cell": [[5.715, 0.0, 0.0], [0.0, 5.715, 0.0], [0.0, 0.0, 8.181563]], "positions": [[1.285875, 1.571625, -0.204551], [4.143375, 1.285875, 0.204551], [1.571625, 4.429125, -0.204551], [4.429125, 4.143375, 0.204551], [0.285734, 0.0, 2.045391], [2.571766, 2.8575, 2.045391], [1.285875, 1.571625, 4.295332], [4.143375, 1.285875, 3.886231], [1.571625, 4.429125, 4.295332], [4.429125, 4.143375, 3.886231], [-0.285734, 0.0, 6.136172], [3.143234, 2.8575, 6.136172], [0.0, 0.0, 0.0], [2.8575, 2.8575, 0.0], [0.0, 0.0, 4.090781], [2.8575, 2.8575, 4.090781], [2.8575, 0.0, 2.045391], [0.0, 2.8575, 2.045391], [2.8575, 0.0, 6.136172], [0.0, 2.8575, 6.136172]]}, "structure_after_relaxing_A": {"symbols": ["O", "O", "O", "O", "O", "O", "O", "O", "O", "O", "O", "O", "Sn", "Sn", "Sn", "Sn", "Pb", "Pb", "Pb", "Pb"], "cell": [[5.715, 0.0, 0.0], [0.0, 5.715, 0.0], [0.0, 0.0, 8.205533]], "positions": [[1.225882, 1.62825, 7.962358], [4.083382, 1.22925, 0.243175], [1.631618, 4.48575, 7.962358], [4.489118, 4.08675, 0.243175], [0.339963, 0.039668, 2.051383], [2.517537, 2.897168, 2.051383], [1.225882, 1.62825, 4.345941], [4.083382, 1.22925, 3.859592], [1.631618, 4.48575, 4.345941], [4.489118, 4.08675, 3.859592], [5.375037, -0.039668, 6.15415], [3.197463, 2.817832, 6.15415], [0.0, 0.0, -0.0], [2.8575, 2.8575, -0.0], [0.0, 0.0, 4.102766], [2.8575, 2.8575, 4.102766], [2.867023, -0.095235, 2.051383], [-0.009523, 2.762265, 2.051383], [2.847977, 0.095235, 6.15415], [0.009523, 2.952735, 6.15415]]}}, {"material": "La₀.₅Bi₀.₅ScO₃", "is_an_ordered_model_of_an_alloy": true, "strains_along_the_cell_vectors_in_the_plane_percent": [0.0, 0.0], "principal_strains_in_the_plane_percent": [0.0, 0.0], "strain_along_the_growth_percent": 0.16, "mean_bonds_A": {"Sc–O": 2.114}, "mean_B_O_B_angles_degrees": {"in the plane": 146.1, "across the plane": 146.1}, "electronic_permittivity_r2scan": 5.33, "share_of_exact_exchange": 0.188, "orbitals_of_the_edges_r2scan": {"valence": {"O 2p": 0.802, "La 5d": 0.007, "La 4f": 0.01, "Bi 6s": 0.16, "Bi 6p": 0.013}, "conduction": {"O 2s": 0.057, "O 2p": 0.153, "Sc 3d": 0.211, "La 5d": 0.021, "La 4f": 0.03, "Bi 6p": 0.515}}, "gap_eV": {"r²SCAN": 3.518, "HSE06": 4.249, "dielectric-dependent hybrid": 4.503, "that hybrid with spin–orbit coupling": 3.841}, "structure_before_relaxing_A": {"symbols": ["O", "O", "O", "O", "O", "O", "O", "O", "O", "O", "O", "O", "Sc", "Sc", "Sc", "Sc", "La", "Bi", "La", "Bi"], "cell": [[5.715, 0.0, 0.0], [0.0, 5.715, 0.0], [0.0, 0.0, 8.082]], "positions": [[1.285875, 1.571625, -0.202056], [4.143375, 1.285875, 0.202056], [1.571625, 4.429125, -0.202056], [4.429125, 4.143375, 0.202056], [0.285742, 0.0, 2.0205], [2.571758, 2.8575, 2.0205], [1.285875, 1.571625, 4.243056], [4.143375, 1.285875, 3.838944], [1.571625, 4.429125, 4.243056], [4.429125, 4.143375, 3.838944], [-0.285742, 0.0, 6.0615], [3.143242, 2.8575, 6.0615], [0.0, 0.0, 0.0], [2.8575, 2.8575, 0.0], [0.0, 0.0, 4.041], [2.8575, 2.8575, 4.041], [2.8575, 0.0, 2.0205], [0.0, 2.8575, 2.0205], [2.8575, 0.0, 6.0615], [0.0, 2.8575, 6.0615]]}, "structure_after_relaxing_A": {"symbols": ["O", "O", "O", "O", "O", "O", "O", "O", "O", "O", "O", "O", "Sc", "Sc", "Sc", "Sc", "La", "Bi", "La", "Bi"], "cell": [[5.715, 0.0, 0.0], [0.0, 5.715, 0.0], [0.0, 0.0, 8.095219]], "positions": [[1.134946, 1.727831, 7.595551], [3.952034, 1.107837, 0.348585], [1.762966, 4.607163, 7.746634], [4.580054, 3.987169, 0.499668], [0.543138, 0.193745, 2.023805], [2.218778, 3.004844, 2.023805], [1.134946, 1.727831, 4.547277], [3.952034, 1.107837, 3.699024], [1.762966, 4.607163, 4.396194], [4.580054, 3.987169, 3.547942], [5.171862, -0.193745, 6.071414], [3.496222, 2.710156, 6.071414], [0.0, 0.0, -0.0], [2.8575, 2.8575, -0.0], [0.0, 0.0, 4.047609], [2.8575, 2.8575, 4.047609], [2.888488, -0.229472, 2.023805], [-0.061636, 2.673744, 2.023805], [2.826512, 0.229472, 6.071414], [0.061636, 3.041256, 6.071414]]}}], "superlattice": {"thicknesses_A": {"La₀.₅Bi₀.₅ScO₃": 22.3, "PbSnO₃": 26.7}, "atoms_held": [1, 3, 6, 8, 11, 14, 17, 20, 23, 26, 29, 31, 34, 36, 39, 42, 45, 48, 51, 53, 56, 59, 63, 66, 70, 73, 76, 79, 82, 85, 89, 92, 95, 98, 102, 105, 108, 111, 115, 118], "structure_before_relaxing_A": {"symbols": ["O", "O", "O", "O", "O", "O", "O", "O", "O", "O", "O", "O", "O", "O", "O", "O", "O", "O", "O", "O", "O", "O", "O", "O", "O", "O", "O", "O", "O", "O", "O", "O", "O", "Sc", "Sc", "Sc", "Sc", "Sc", "Sc", "Sc", "Sc", "Sc", "Sc", "Sc", "La", "La", "La", "Bi", "Bi", "Bi", "La", "La", "Bi", "Bi", "Bi", "O", "O", "O", "O", "O", "O", "O", "O", "O", "O", "O", "O", "O", "O", "O", "O", "O", "O", "O", "O", "O", "O", "O", "O", "O", "O", "O", "O", "O", "O", "O", "O", "O", "O", "O", "O", "O", "O", "O", "Sn", "Sn", "Sn", "Sn", "Sn", "Sn", "Sn", "Sn", "Sn", "Sn", "Sn", "Sn", "Sn", "Pb", "Pb", "Pb", "Pb", "Pb", "Pb", "Pb", "Pb", "Pb", "Pb", "Pb", "Pb", "Pb"], "cell": [[5.715, 0.0, 0.0], [0.0, 5.715, 0.0], [0.0, 0.0, 48.929834]], "positions": [[1.134946, 1.727831, 48.430167], [1.134946, 1.727831, 7.595551], [1.134946, 1.727831, 15.69077], [3.952034, 1.107837, 8.443804], [3.952034, 1.107837, 16.539023], [1.762966, 4.607163, 48.58125], [1.762966, 4.607163, 7.746634], [1.762966, 4.607163, 15.841853], [4.580054, 3.987169, 8.594887], [4.580054, 3.987169, 16.690106], [0.543138, 0.193745, 2.023805], [0.543138, 0.193745, 10.119024], [0.543138, 0.193745, 18.214243], [2.218778, 3.004844, 2.023805], [2.218778, 3.004844, 10.119024], [2.218778, 3.004844, 18.214243], [1.134946, 1.727831, 4.547277], [1.134946, 1.727831, 12.642496], [1.134946, 1.727831, 20.737715], [3.952034, 1.107837, 3.699024], [3.952034, 1.107837, 11.794243], [3.952034, 1.107837, 19.889462], [1.762966, 4.607163, 4.396194], [1.762966, 4.607163, 12.491413], [1.762966, 4.607163, 20.586632], [4.580054, 3.987169, 3.547942], [4.580054, 3.987169, 11.643161], [4.580054, 3.987169, 19.73838], [5.171862, 5.521255, 6.071414], [5.171862, 5.521255, 14.166633], [3.496222, 2.710156, 6.071414], [3.496222, 2.710156, 14.166633], [3.496222, 2.710156, 22.261852], [-0.0, -0.0, 0.0], [-0.0, -0.0, 8.095219], [-0.0, -0.0, 16.190438], [2.8575, 2.8575, 8.095219], [2.8575, 2.8575, 16.190438], [-0.0, -0.0, 4.047609], [-0.0, -0.0, 12.142828], [-0.0, -0.0, 20.238047], [2.8575, 2.8575, 4.047609], [2.8575, 2.8575, 12.142828], [2.8575, 2.8575, 20.238047], [2.888488, 5.485528, 2.023805], [2.888488, 5.485528, 10.119024], [2.888488, 5.485528, 18.214243], [5.653364, 2.673744, 2.023805], [5.653364, 2.673744, 10.119024], [5.653364, 2.673744, 18.214243], [2.826512, 0.229472, 6.071414], [2.826512, 0.229472, 14.166633], [0.061636, 3.041256, 6.071414], [0.061636, 3.041256, 14.166633], [0.061636, 3.041256, 22.261852], [1.225882, 1.62825, 24.070061], [1.225882, 1.62825, 32.275594], [1.225882, 1.62825, 40.481127], [4.083382, 1.22925, 24.556411], [4.083382, 1.22925, 32.761944], [4.083382, 1.22925, 40.967477], [4.083382, 1.22925, 0.243175], [1.631618, 4.48575, 24.070061], [1.631618, 4.48575, 32.275594], [1.631618, 4.48575, 40.481127], [4.489118, 4.08675, 24.556411], [4.489118, 4.08675, 32.761944], [4.489118, 4.08675, 40.967477], [4.489118, 4.08675, 0.243175], [0.339963, 0.039668, 26.364619], [0.339963, 0.039668, 34.570152], [0.339963, 0.039668, 42.775685], [2.517537, 2.897168, 26.364619], [2.517537, 2.897168, 34.570152], [2.517537, 2.897168, 42.775685], [1.225882, 1.62825, 28.659177], [1.225882, 1.62825, 36.86471], [1.225882, 1.62825, 45.070243], [4.083382, 1.22925, 28.172828], [4.083382, 1.22925, 36.378361], [4.083382, 1.22925, 44.583894], [1.631618, 4.48575, 28.659177], [1.631618, 4.48575, 36.86471], [1.631618, 4.48575, 45.070243], [4.489118, 4.08675, 28.172828], [4.489118, 4.08675, 36.378361], [4.489118, 4.08675, 44.583894], [5.375037, 5.675332, 22.261853], [5.375037, 5.675332, 30.467386], [5.375037, 5.675332, 38.672919], [5.375037, 5.675332, 46.878452], [3.197463, 2.817832, 30.467386], [3.197463, 2.817832, 38.672919], [3.197463, 2.817832, 46.878452], [-0.0, -0.0, 24.313236], [-0.0, -0.0, 32.518769], [-0.0, -0.0, 40.724302], [2.8575, 2.8575, 24.313236], [2.8575, 2.8575, 32.518769], [2.8575, 2.8575, 40.724302], [2.8575, 2.8575, 0.0], [-0.0, -0.0, 28.416002], [-0.0, -0.0, 36.621535], [-0.0, -0.0, 44.827068], [2.8575, 2.8575, 28.416002], [2.8575, 2.8575, 36.621535], [2.8575, 2.8575, 44.827068], [2.867023, 5.619765, 26.364619], [2.867023, 5.619765, 34.570152], [2.867023, 5.619765, 42.775685], [5.705477, 2.762265, 26.364619], [5.705477, 2.762265, 34.570152], [5.705477, 2.762265, 42.775685], [2.847977, 0.095235, 22.261853], [2.847977, 0.095235, 30.467386], [2.847977, 0.095235, 38.672919], [2.847977, 0.095235, 46.878452], [0.009523, 2.952735, 30.467386], [0.009523, 2.952735, 38.672919], [0.009523, 2.952735, 46.878452]]}, "structure_after_relaxing_A": {"symbols": ["O", "O", "O", "O", "O", "O", "O", "O", "O", "O", "O", "O", "O", "O", "O", "O", "O", "O", "O", "O", "O", "O", "O", "O", "O", "O", "O", "O", "O", "O", "O", "O", "O", "Sc", "Sc", "Sc", "Sc", "Sc", "Sc", "Sc", "Sc", "Sc", "Sc", "Sc", "La", "La", "La", "Bi", "Bi", "Bi", "La", "La", "Bi", "Bi", "Bi", "O", "O", "O", "O", "O", "O", "O", "O", "O", "O", "O", "O", "O", "O", "O", "O", "O", "O", "O", "O", "O", "O", "O", "O", "O", "O", "O", "O", "O", "O", "O", "O", "O", "O", "O", "O", "O", "O", "O", "Sn", "Sn", "Sn", "Sn", "Sn", "Sn", "Sn", "Sn", "Sn", "Sn", "Sn", "Sn", "Sn", "Pb", "Pb", "Pb", "Pb", "Pb", "Pb", "Pb", "Pb", "Pb", "Pb", "Pb", "Pb", "Pb"], "cell": [[5.715, 0.0, 0.0], [0.0, 5.715, 0.0], [0.0, 0.0, 48.929834]], "positions": [[1.107249, 1.793513, 48.778456], [1.134946, 1.727831, 7.595551], [1.120079, 1.740795, 15.698273], [3.952034, 1.107837, 8.443804], [3.932202, 1.107786, 16.518278], [1.753728, 4.606517, 48.760205], [1.762966, 4.607163, 7.746634], [1.744621, 4.616415, 15.85554], [4.580054, 3.987169, 8.594887], [4.522716, 4.041762, 16.735638], [0.488805, 0.259361, 2.039519], [0.543138, 0.193745, 10.119024], [0.517617, 0.26844, 18.203107], [2.285451, 2.957239, 2.030118], [2.218778, 3.004844, 10.119024], [2.255836, 2.992698, 18.218094], [1.130604, 1.733271, 4.53221], [1.134946, 1.727831, 12.642496], [1.002853, 1.849747, 20.522646], [3.960974, 1.123085, 3.712389], [3.952034, 1.107837, 11.794243], [3.981546, 1.149718, 19.819874], [1.756517, 4.617324, 4.366068], [1.762966, 4.607163, 12.491413], [1.737528, 4.61876, 20.477044], [4.512851, 4.048844, 3.575091], [4.580054, 3.987169, 11.643161], [4.65451, 3.939619, 20.013251], [5.171607, 5.55096, 6.08678], [5.171862, 5.521255, 14.166633], [3.494784, 2.701075, 6.080111], [3.496222, 2.710156, 14.166633], [3.362199, 2.885198, 22.298714], [0.016242, -0.054771, -0.02685], [0.0, 0.0, 8.095219], [-0.028392, -0.007752, 16.17199], [2.8575, 2.8575, 8.095219], [2.878135, 2.869891, 16.190511], [-0.027255, -0.036254, 4.078057], [0.0, 0.0, 12.142828], [0.014015, 0.055317, 20.221457], [2.900385, 2.874696, 4.064821], [2.8575, 2.8575, 12.142828], [2.804868, 2.823416, 20.245352], [2.902793, 5.494322, 2.080247], [2.888488, 5.485528, 10.119024], [2.881565, 5.486359, 18.181774], [5.730187, 2.505874, 1.945061], [5.653364, 2.673744, 10.119024], [5.725184, 2.594848, 18.299689], [2.823735, 0.224427, 6.069673], [2.826512, 0.229472, 14.166633], [0.070738, 3.006924, 6.058967], [0.061636, 3.041256, 14.166633], [-0.11601, 3.207188, 22.090003], [1.232548, 1.639415, 23.96171], [1.225882, 1.62825, 32.275594], [1.224679, 1.63156, 40.479338], [4.113817, 1.254087, 24.632781], [4.083382, 1.22925, 32.761944], [4.09464, 1.243348, 40.968172], [4.06359, 1.273552, 0.421055], [1.637042, 4.477893, 24.007222], [1.631618, 4.48575, 32.275594], [1.632456, 4.491148, 40.474538], [4.504916, 4.094054, 24.603417], [4.489118, 4.08675, 32.761944], [4.479695, 4.098471, 40.964775], [4.456969, 4.092609, 0.431913], [0.376529, 0.012454, 26.366913], [0.339963, 0.039668, 34.570152], [0.345286, 0.053853, 42.769149], [2.510533, 2.884825, 26.362513], [2.517537, 2.897168, 34.570152], [2.510484, 2.926617, 42.761711], [1.258198, 1.601909, 28.695103], [1.225882, 1.62825, 36.86471], [1.249178, 1.628034, 45.045486], [4.105315, 1.243864, 28.162089], [4.083382, 1.22925, 36.378361], [4.139677, 1.297294, 44.536034], [1.618694, 4.465986, 28.680519], [1.631618, 4.48575, 36.86471], [1.630896, 4.489165, 45.05691], [4.473954, 4.107943, 28.152294], [4.489118, 4.08675, 36.378361], [4.434693, 4.142467, 44.550585], [5.360799, 5.509676, 22.300597], [5.37628, 5.671411, 30.467288], [5.375037, 5.675332, 38.672919], [5.441098, 5.861741, 46.84853], [3.205147, 2.823048, 30.467485], [3.197463, 2.817832, 38.672919], [3.155899, 2.983162, 46.882441], [0.01027, 0.029114, 24.330722], [0.0, 0.0, 32.518769], [0.000949, 0.000583, 40.720872], [2.862599, 2.852263, 24.319108], [2.8575, 2.8575, 32.518769], [2.854803, 2.859308, 40.719411], [2.843413, 2.859822, 0.005334], [0.012927, 0.004997, 28.416892], [0.0, 0.0, 36.621535], [-0.006482, -0.011521, 44.814549], [2.855922, 2.856763, 28.415294], [2.8575, 2.8575, 36.621535], [2.86264, 2.849427, 44.805326], [2.904487, 5.632056, 26.382699], [2.867023, 5.619765, 34.570152], [2.871966, 5.601428, 42.76417], [5.675919, 2.807084, 26.351832], [5.705477, 2.762265, 34.570152], [5.69069, 2.742719, 42.76157], [2.779356, 0.077444, 22.24694], [2.845057, 0.092072, 30.466884], [2.847977, 0.095235, 38.672919], [2.825445, -0.123155, 46.851362], [0.016544, 2.95281, 30.469538], [0.009523, 2.952735, 38.672919], [0.020397, 2.700636, 46.844169]]}}, "run_times": ["r²SCAN relaxation of a strained layer in the DFT code, 4 runs (20 atoms): 29 to 87 s each on 16 vCPUs (AMD EPYC, Intel Xeon).", "r²SCAN bands and permittivity of a strained layer in the DFT code, 2 runs (20 atoms): 70 to 101 s each on 16 vCPUs (AMD EPYC, Intel Xeon).", "r²SCAN, HSE06, dielectric-dependent hybrid and spin–orbit levels of a strained layer in the DFT code, 2 runs (20 atoms): 100 to 148 s each on 16 vCPUs (AMD EPYC).", "r²SCAN relaxation of the superlattice (120 atoms): 262 s on 16 vCPUs (AMD EPYC)."]}